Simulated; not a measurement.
{"formula": "C26H30N8NiS4", "space_group": "P-1", "property": "band gap", "method": {"name": "HSE06, without phonons or spin–orbit coupling, but for the values that name the coupling", "program": "dft", "known_error": ""}, "notes": ["Coordinates of k are in the reciprocal axes of the conventional cell."], "caution": "The crystal's structure or ground state is in some doubt; see the notes after the results.", "structure": {"cell": {"a": 8.375, "b": 8.624, "c": 10.785, "alpha": 105.57, "beta": 99.63, "gamma": 104.9}, "sites": [["Ni", "1a", 0, 0, 0], ["C", "2i", 0.116, 0.3026, 0.2608], ["C", "2i", 0.1291, 0.4595, 0.3521], ["C", "2i", 0.116, 0.3525, 0.8373], ["C", "2i", 0.1913, 1.0041, 0.6169], ["C", "2i", 0.2196, 0.2078, 0.2842], ["C", "2i", 0.3451, 0.2562, 0.404], ["C", "2i", 0.3207, 0.5889, 0.0833], ["C", "2i", 0.2949, 0.5184, 0.7218], ["C", "2i", 0.3742, 1.0105, 0.6656], ["C", "2i", 0.3558, 0.604, 0.9621], ["C", "2i", 0.4245, 0.1322, 0.9063], ["C", "2i", 0.4102, 0.7131, 0.2014], ["C", "2i", 0.5089, 0.2511, 1.0275], ["N", "2i", 0.136, 0.5907, 0.4224], ["N", "2i", 0.2647, 0.4895, 0.844], ["N", "2i", 0.4495, 0.2894, 0.5011], ["N", "2i", 0.4643, 0.1481, 0.7928], ["H", "2i", 0.0257, 0.4028, 0.8843], ["H", "2i", 0.1182, 0.9879, 0.6901], ["H", "2i", 0.0519, 0.2803, 0.7338], ["H", "2i", 0.1311, 0.8954, 0.5263], ["H", "2i", 0.1877, 0.1196, 0.595], ["H", "2i", 0.1522, 0.2677, 0.8876], ["H", "2i", 0.2214, 0.481, 0.0848], ["H", "2i", 0.2072, 0.4137, 0.6373], ["H", "2i", 0.271, 0.635, 0.7145], ["H", "2i", 0.322, 1.0192, 0.8957], ["H", "2i", 0.3795, 0.8915, 0.6804], ["H", "2i", 0.386, 0.7068, 0.2957], ["H", "2i", 0.4478, 0.0326, 0.5943], ["H", "2i", 0.4698, 0.229, 0.1135], ["H", "2i", 0.4253, 0.5256, 0.7155], ["S", "2i", 0.0388, 0.7704, 0.889], ["S", "2i", 0.196, 0.0166, 0.1653]], "relaxed_in": "r²SCAN+rVV10", "starting_structure": "a measured one from the Crystallography Open Database"}, "values": {"band_gap_eV": 2.36, "gap_type": "indirect, but nearly direct", "valence_top_at": "zone-boundary point k = (0.5, 0, −0.5)", "conduction_bottom_at": "zone-boundary point k = (0.5, 0, 0)", "least_direct_gap_eV": 2.37, "least_direct_gap_at": "zone-boundary point k = (0.5, 0, 0)", "band_gap_with_spin_orbit_eV": 2.36}, "ground_state": {"method": "r²SCAN+rVV10", "program": "dft", "energy_above_hull_meV_per_atom": 224, "band_gap_eV": 1.36, "magnetic_order": "none"}, "notes_on_the_results": {"notes": ["Spin–orbit coupling doesn't change the gap in r²SCAN on this structure, and so is taken not to change HSE06's.", "The remaining notes are on the crystal's structure and ground state.", "The crystal's relaxation moved far from the starting structure.", "Its volume ends 8% smaller and its cell's b ends 8% shorter than in the measured structure from which it began. The calculation leaves out thermal and zero-point expansion."]}, "run_times": {"this_property": ["HSE06 single point with band energies (69 atoms, 18 k-points, bands at 6 k-points): 64 s on 32 vCPUs (Intel Xeon).", "r²SCAN single point, 2 runs (69 atoms): 13 s (18 k-points) and 44 s (72 k-points) on 16 vCPUs (Intel Xeon).", "r²SCAN single point with band energies, 2 runs (69 atoms, 18 k-points): 17 s (bands at 29 k-points) and 37 s (bands at 70 k-points) on 16 vCPUs (Intel Xeon).", "r²SCAN+SOC single point with band energies (69 atoms, 18 k-points, with a search for the band edges over many further k-points): 76 s on 16 vCPUs (Intel Xeon).", "Together these used 84 vCPU-minutes.", "Of these, the runs added for a study of the band edges with spin–orbit coupling (methods run: r²SCAN, r²SCAN+SOC) used 50 vCPU-minutes.", "A calculation may also rest on runs that weren't added for it."]}}